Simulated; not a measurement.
{"formula": "Ta3C2As", "space_group": "P6_3/mmc", "property": "optical response and colour of a metal", "method": {"name": "r²SCAN", "program": "dft", "known_error": "In our tests on 21 metals, its reflectance near 633 nm missed the measured one by 4 percentage points in the median, but by 19 to 28 in copper, TiN and AuAl₂, and in an earlier test by 38 in VN."}, "notes": ["The spectrum is that of independent particles, without local fields or spin–orbit coupling. The free electrons' damping isn't calculated, but taken as 0.1 eV. The transitions between bands are smeared by 0.1 eV, and their lifetimes, which would smooth peaks and dips, are left out.", "A reflectance is a flat surface's at normal incidence, and the colour is that of its mirror reflection in daylight. They and ε are means over polarisations. The film is free-standing and has that mean ε, and the sunlight is AM1.5G. The sphere is far smaller than the wavelength, and a value for a range is a mean over photon energy.", "The lowest plasmon is taken as the first energy at which ε₁ rises through zero with an ε₂ under 2, or under 5 if that zero is sharp. The strongest peak of energy loss can lie far higher. Over 8 eV ε₁ often grazes zero, so the plasmon can be many eV wide, and another zero could have counted. Its energy hasn't been tested against measurement."], "values": {"unscreened_plasma_energy_of_free_electrons_eV": 4.31, "least_unscreened_plasma_energy_over_polarisations_eV": 3.85, "polarisation_of_plasmon_and_onset": "along c", "lowest_plasmon_eV": 22.48, "interband_onset_eV": null, "reflectance_percent": {"450 nm": 60, "550 nm": 62, "633 nm": 65, "650 nm": 65}, "permittivity_at_633_nm": {"ε1": -7.2, "ε2": 31}, "interband_ε2": {"0.5 eV": 112, "0.75 eV": 63, "1 eV": 54, "1.25 eV": 36, "1.5 eV": 32, "2 eV": 29, "3 eV": 13, "5 eV": 8.6}, "plasmonic_quality_−ε1/ε2_at_633_nm": 0.23, "colour_CIELAB": {"L*": 83, "a*": 1, "b*": 2, "C*": 2}, "sunlight_absorbed_by_an_opaque_piece_percent": 35, "daylight_through_a_10_nm_film_percent": 17, "width_of_hyperbolic_range_eV": 0.0, "absorption_of_a_small_sphere_in_water_um2_per_um3": {"400 to 700 nm": 13, "700 to 1350 nm": 3.7}, "mean_interband_ε2_from_800_to_2500_nm": 55}, "structure": {"cell": {"a": 3.217, "c": 17.449}, "sites": [["Ta", "2a", 0, 0, 0], ["Ta", "4f", "1/3", "2/3", 0.1418], ["C", "4f", "1/3", "2/3", 0.5732], ["As", "2b", 0, 0, 0.25]], "relaxed_in": "r²SCAN", "starting_structure": "a calculated one from the Open Quantum Materials Database"}, "ground_state": {"method": "r²SCAN", "program": "dft", "energy_above_hull_meV_per_atom": 71, "magnetic_order": "none"}, "notes_on_the_results": {"notes": ["The free electrons' plasma energy is 4.31 eV (3.8 across c and 5.1 along c). The plasmon is given for light polarised along c, where the crystal conducts best. That polarisation's ε₁ first rises through zero at 3.86 eV, but with an ε₂ of 8.1 that is too damped to count as a plasmon. The lowest zero that is sharp, or has little loss, is the plasmon at 22.48 eV.", "For light polarised along c, the ε₂ of the transitions between bands is already over 1 at 0.3 eV, the lowest energy that is looked at, so no onset is given. A clear window, in which it stays under 1 just above the plasmon, is looked for only where the plasmon lies under 5 eV.", "At 633 nm, depending on the polarisation, it reflects 66% across c and 62% along c, a contrast of 4 points.", "The absorption of a small sphere of it in water has no strong, clear peak between 0.5 and 5 eV, but rises to 45 μm² per μm³ by 5 eV. The sphere's plasmon needs ε₁ near −3.5 and a small ε₂.", "From 3.86 eV to 4.32 eV, ε₁ is negative for one polarisation and positive for another, and that is the widest of several such stretches. But to count as hyperbolic it has to be larger in size than ε₂ in both, and no such range is 0.05 eV wide. Within that stretch it comes nearest at 4.12 eV, where ε is −0.66 + 9.8i across c and 1.5 + 8.5i along c."]}, "run_times": {"this_property": ["r²SCAN single point with independent-particle optics (12 atoms, 588 k-points, 144 bands, k·p interpolation between the k-points): 1.7 min on 4 vCPUs (AMD EPYC)."]}}